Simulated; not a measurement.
{"formula": "SrAl2Sb2O7", "space_group": "R32", "property": "point defect", "of": {"defect": "N on O's site", "site": ["O", "18f", -0.0002, 0.613, 0.0672]}, "method": {"name": "r²SCAN supercell at one k-point, searched from several starting structures in PBEsol, corrected for its size, and set against HSE06's band edges", "program": "VASP 6.6.1, with our DFT code for the band edges and the permittivity, and pydefect 0.10.1 for the correction", "known_error": "Twenty-four acceptors' levels were 0.26 eV from measured ones on average, and mostly too deep; formation energies were 0.5 eV off for Schottky and Frenkel pairs, nearly all in halides, and a like calculation of neutral oxygen vacancies was 0.8 eV off."}, "notes": ["N₂ and O₂ are taken as no richer than at 1000 K and 1 bar, and all else is at 0 K.", "The remaining notes are on the crystal's structure and ground state.", "The gap in r²SCAN is typically 20 to 30% too narrow, by our tests."], "caution": "Some of these results are doubtful; see the notes after them.", "values": {"host_band_gap_eV": 4.38, "stable_charges": [1, 0, -1], "transition_levels": [{"charges": "+1/0", "above_valence_band_eV": 0.12, "below_conduction_band_eV": 4.26}, {"charges": "0/-1", "above_valence_band_eV": 2.04, "below_conduction_band_eV": 2.33}], "formation_energy_with_fermi_level_at_valence_band_top_eV": {"+1": 3.38, "0": 3.5, "-1": 5.54}, "formation_energy_with_fermi_level_in_mid_gap_eV": 3.36, "growth_for_these_energies": {"favours_the_defect": "most", "chemical_potentials_from_elements_at_0_K_eV": {"N": -1.03, "O": -2.4}, "in_equilibrium_with": ["the phases into which the crystal would decompose, in its place", "N₂ gas at 1000 K and 1 bar", "elemental Sb", "solid AlSbO₃ from Alexandria", "solid SrAl₁₂O₁₉ from the Materials Project", "solid SrSb₂O₄ (structure by analogy)"]}, "unpaired_electrons": {"+1": 0, "0": 1, "-1": 0}, "capture_of_a_carrier": {"charge_before": 0, "captures": "electron", "zero_phonon_line_eV": 2.33, "relaxation_energy_eV": 0.96, "mean_phonon_energy_meV": 58, "huang_rhys_factor": 16.7, "classical_barrier_to_nonradiative_capture_eV": 0.49, "emission_peak_if_radiative_eV": 1.37, "emission_width_at_300_K_eV": 0.62}}, "structure": {"cell": {"a": 5.36, "c": 23.355}, "sites": [["Sr", "3a", 0, 0, 0], ["Al", "6c", 0, 0, 0.4263], ["Sb", "6c", 0, 0, 0.2214], ["O", "3b", 0, 0, 0.5], ["O", "18f", -0.0002, 0.613, 0.0672]], "relaxed_in": "r²SCAN", "starting_structure": "a calculated one, made by putting other elements into a structure from the Materials Project or the Crystallography Open Database and relaxing it with the learned potential PET-OMat"}, "ground_state": {"method": "r²SCAN", "program": "our DFT code", "energy_above_hull_meV_per_atom": 25, "magnetic_order": "none"}, "notes_on_the_results": {"notes": ["Charges from +1 to −1 were calculated, in a supercell of 48 atoms whose images lie 9.9 Å apart. There, at one mean-value k-point, away from Γ, VASP relaxed ten defect structures with PBEsol, and then, with r²SCAN, the best at each charge that the defect held. A relaxation stops, often at its first step in the second functional, once it is predicted to gain under 4 meV more in the first or 8 meV in the second, and that gain is counted. One that runs out of steps may have up to 50 meV left. The size correction (after Kumagai and Oba) uses a static permittivity of 6.0 to 8.8 by axis. Of two sites it is on the one that is lowest at a charge of −1, by 0.49 eV in PBEsol. Its other charges were started only there, and on another site its levels may differ.", "Aligned by the mean electrostatic potential, HSE06's valence-band top lies 0.45 eV below r²SCAN's, and its conduction-band bottom 0.22 eV above r²SCAN's, whose gap is 3.71 eV with the supercell's settings. These values leave out spin–orbit coupling, which hardly changes the ground state's gap. Unless it is said below, a deep level stays put while those edges move, so its depth changes by that edge's shift.", "At a charge of −1, it has 1 Al at 1.79 Å, 1 Sb at 1.93 Å and 1 Sr at 2.49 Å, where O had 1 Al at 1.77 Å, 1 Sb at 1.96 Å and 1 Sr at 2.60 Å. At a charge of 0, with one unpaired electron and 81% of the atoms' spin on one N, it has 1 Al at 1.86 Å, 1 Sb at 2.02 Å and 1 Sr at 2.65 Å, where O had 1 Al at 1.77 Å, 1 Sb at 1.96 Å and 1 Sr at 2.60 Å. At a charge of +1, it has 1 Al at 1.90 Å, 1 Sb at 1.93 Å and 1 Sr at 2.67 Å, where O had 1 Al at 1.77 Å, 1 Sb at 1.96 Å and 1 Sr at 2.60 Å, and lies 0.4 Å off the site.", "These energies put the crystal 25 meV per atom above its competing phases of other formulas, which is within the functional's error, so it is taken as level with them, which narrows the chemical potentials' range or fixes them.", "At a charge of 0 the defect can capture an electron from the conduction-band bottom, which frees 2.33 eV. The atoms then move, by 3.9 amu^½ Å in mass-weighted distance, and give 0.96 eV to phonons, so the emission peaks at 1.37 eV. Of that relaxation, 0.39 eV is the correction for the cell's size, mostly for the ions' polarisation beyond it. The motion and its forces are only those within the cell. By the forces that set off that motion, the phonons' mean energy is 58 meV, and so the Huang–Rhys factor is 17. That makes the band 0.55 eV wide at half its height in the cold, and 0.62 eV at 300 K. The two states' parabolas cross 0.49 eV up, which is the classical barrier to capture without light. Any error in HSE06's gap passes into these energies. Stiff modes rule the phonons' mean energy, so the Huang–Rhys factor is a lower bound. The electron is taken from its band's edge, though by this method it first traps itself in this crystal, by 0.32 eV, which would lower the zero-phonon line by as much. In our tests in GaN, this method's emission peaks were 0.15 to 0.9 eV too low.", "The level (+1/0) lies inside r²SCAN's own valence band, and would leave the gap if it moved with that edge to HSE06's. By this method, the last hole at a charge of +1 is bound hardly more deeply, if at all, than one that traps itself in the perfect crystal, which gains 0.55 eV with its self-interaction avoided. So it may belong or pass to the host, and that charge may not be stable. Only the nearest neighbours are listed, so longer bonds may be left out. HSE06 often makes so wide a gap too narrow, by a few tenths of an eV or, in the widest, by over 2 eV, so levels may lie further from one edge or both than is given, and one just inside the true gap may be missed. The edges' error also passes into the formation energies of charged states, and of those with a shallow or localised carrier."]}, "run_times": {"this_property": ["Our DFT code, r²SCAN single point (12 atoms, 49 k-points): 4 s on 4 vCPUs (AMD EPYC).", "Our DFT code, HSE06 single point (12 atoms, 36 k-points): 21 s on 16 vCPUs (AMD EPYC).", "Our DFT code, r²SCAN single point with band energies (12 atoms, 108 k-points, bands at 4 k-points): 11 s on 4 vCPUs (AMD EPYC).", "Our DFT code, r²SCAN DFPT Γ-point phonons, permittivity and Born charges with their ground state (12 atoms, 49 k-points, further k-points of its own for the field's response): 29 s on 16 vCPUs (AMD EPYC).", "pydefect, finite-size charge corrections, 11 runs: 2 to 3 s each on 4 vCPUs (Intel Xeon), summing to 24 s.", "Its runs, timed or not, include those on the perfect crystal, and any on an element, but not those behind its hull of competing phases."]}}